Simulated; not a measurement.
{"formula": "Ba2ZnWO6", "space_group": "Fm-3m", "property": "the electronic and static permittivities, Born charges and optical vibrations at Γ", "method": {"name": "the dielectric response, starting from the crystal as relaxed in B3LYP", "program": "our DFT code", "run_in": "B3LYP", "as_run": ["Our DFT code calculated the response to a field and the vibrations at Γ by perturbation theory in B3LYP, for the relaxed crystal."], "by_quantity": ["birefringence: B3LYP, of the electrons alone, at long wavelengths; in size", "refractive index: B3LYP, of the electrons alone, at long wavelengths"], "in_general": "Perturbation theory gives the electronic permittivity and, except in most magnets, the Born charges. Where it can't take the ground state's functional, another stands in. Harmonic vibrations give the ions' part. Against measurements, r²SCAN's electronic permittivity was typically 5% off (HSE06's 2%), at worst 31% high or 66% low, and the top frequency 3%. Across 120 crystals, r²SCAN's static permittivity was typically 4% off below 20, and 21% above. Our DFT code gives the electrons' response and force constants. A repeat uses VASP. Our own scripts take slopes where runs give only forces or Berry phases, impose symmetry and sum rules, find the modes, and apply Gonze and Lee's formulas."}, "notes": ["Our DFT code calculated the response to a field and the vibrations at Γ by perturbation theory in B3LYP, for the relaxed crystal."], "values": {"electronic_permittivity": 4.28, "static_permittivity": 48.0, "refractive_index": 2.07, "birefringence": 0, "lowest_optical_vibration_at_Γ_in_cm⁻¹": 111, "highest_vibration_at_Γ_without_the_longitudinal_shift_in_cm⁻¹": 807, "highest_vibration_at_Γ_with_the_longitudinal_shift_in_cm⁻¹": 807}, "structure": {"cell": {"a": 8.214}, "sites": [["Ba", "8c", 0.25, 0.25, 0.25], ["Zn", "4a", 0, 0, 0], ["W", "4b", 0.5, 0.5, 0.5], ["O", "24e", 0.2645, 0, 0]], "relaxed_in": "B3LYP", "starting_structure": "a calculated one from the Materials Project"}, "notes_on_the_results": {"notes": ["Electronic permittivity ε∞, with the ions held: 4.28. Well below the gap and above the vibrations, the mean gives a refractive index of 2.070.", "Born charges in e, as means over directions: Ba +2.77, Zn +3.25, W +7.13, O −2.65 (principal values −4.20, −1.88 and −1.88).", "Static permittivity, with the ions free and the cell held: 48.0. Of the 43.7 that the ions add to the mean, 36.0 comes from the vibration at 113 cm⁻¹ (kinetic energy 38% O, 27% Zn, 19% Ba and 16% W) and 5.20 from that at 298 cm⁻¹ (50% O and 44% W). The polar vibrations' mean frequency, weighted by what each adds and taken over inverse squares, is 122 cm⁻¹.", "Optical vibrations at Γ, without the longitudinal shift, in cm⁻¹: 111 (×3), 113* (×3), 114 (×3), 125* (×3), 252 (×3), 298* (×3), 430 (×3), 502 (×2), 554* (×3), 807. Those marked * are infrared-active. The lowest one's kinetic energy is 100% O, and the highest one's 100% O. With the field that a long polar wave brings, the polar vibrations reach 689 cm⁻¹ at most, so the highest frequency is still the 807 of one that isn't polar."]}, "run_times": {"this_calculation": ["Our DFT code, B3LYP DFPT Γ-point phonons with their ground state (10 atoms, 4×4×4 k-mesh): 2.6 min on 16 vCPUs (AMD EPYC).", "Our DFT code, B3LYP single point (10 atoms, 16 k-points): 7 s on 16 vCPUs (AMD EPYC).", "Our DFT code, B3LYP DFPT permittivity and Born charges with their ground state, 2 runs (10 atoms): 17 s (16 k-points) and 78 s (4×4×4 k-mesh) on 16 vCPUs.", "Together these used 69 vCPU-minutes."]}}